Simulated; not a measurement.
{"formula": "BaLa2(TeO6)(O2)", "space_group": "P-1", "property": "relaxed structure and formation energy", "method": {"name": "r²SCAN", "program": "dft", "known_error": "On oxides and halides in our tests, it missed measured formation enthalpies by 0.07 eV per atom and volumes by 1% on average. Its competing phases and elements may have used one too. Put on one zero, their energies agreed within 0.13 meV per atom in nine of ten, but about one magnetic run in fifty ended in another state."}, "notes": ["A learned potential took the relaxation's first steps, and DFT finished it. No distortion of lower symmetry was looked for, except any that an order of spins or orbitals brings, so the crystal may be unstable against one.", "The values with spin–orbit coupling rest on a further run, with no atom moved. All the others leave it out.", "The hull is built from a list of measured and predicted phases of these elements, in the same method. Most of those were relaxed by a learned potential and then loosely by DFT, which in a few left the potential's cell as it was.", "A label such as O1 counts that element's sites, in the structure's order.", "The formation energy is relative to bcc Ba, double hcp La, trigonal Te and O₂ molecules.", "Our list of phases has no other structure of this formula, so none was compared.", "The gap in r²SCAN is typically 20 to 30% too narrow, by our tests."], "values": {"formation_energy_eV_per_atom": -2.503, "energy_above_hull_meV_per_atom": 118, "cohesive_energy_eV_per_atom": 5.41, "band_gap_eV": 3.1, "gap_is_direct": false, "least_direct_gap_eV": 3.29, "density_g_per_cm3": 5.08, "volume_Å3_per_atom": 18.26, "magnetic_order": "none", "formation_energy_with_spin_orbit_eV_per_atom": -2.498, "band_gap_with_spin_orbit_eV": 3.11, "least_direct_gap_with_spin_orbit_eV": 3.3, "dimensions_of_bonding": 3, "is_polar": false, "nearest_neighbours_Å": {"O–O": 1.47, "Te–O": 1.91, "La–O": 2.37, "Ba–O": 2.63}, "neighbours": {"Ba": "6 O (2 at 2.63, 2 at 2.68 and 2 at 2.78 Å) [2 more O at 3.60 Å]", "La": "7 O at 2.37 to 2.58 Å", "Te": "6 O (2 at 1.91 and 4 at 1.95 Å) [TeO₆ octahedron]", "O1": "1 Te at 1.91 Å, 1 La at 2.38 Å and 1 Ba at 2.68 Å", "O2": "1 Te at 1.95 Å, 2 La at 2.51 and 2.58 Å and 1 Ba at 2.78 Å", "O3": "1 Te at 1.95 Å and 2 La at 2.37 and 2.52 Å", "O4": "1 O at 1.47 Å, 2 La at 2.47 Å and 1 Ba at 2.63 Å"}, "shortest_distances_of_other_pairs_Å": {"La–La": 3.86}, "lowest_mixture_of_other_formulas": [{"formula": "BaLa2TeO7", "space_group": "P2_1/c", "share_of_atoms": 0.917, "formation_energy_eV_per_atom": -2.857, "structure_is_by_analogy": true}, {"formula": "O2", "space_group": "C2/m", "share_of_atoms": 0.083, "formation_energy_eV_per_atom": -0.028, "structure_is_from": "the Materials Project"}], "energy_above_that_mixture_meV_per_atom": 118}, "structure": {"cell": {"a": 5.724, "b": 5.876, "c": 7.22, "alpha": 74.22, "beta": 79.75, "gamma": 70.42}, "sites": [["Ba", "1a", 0, 0, 0], ["La", "2i", 0.4156, 0.3387, 0.3326], ["Te", "1b", 0, 0, 0.5], ["O", "2i", 0.1122, 0.1874, 0.2605], ["O", "2i", 0.2365, 0.0642, 0.6272], ["O", "2i", 0.2605, 0.7016, 0.4555], ["O", "2i", 0.4066, 0.6195, 0.008]], "relaxed_in": "r²SCAN", "before_relaxation": {"source": "a calculated one from the Alexandria database", "space_group": "P-1", "cell": {"a": 5.777, "b": 5.786, "c": 7.275, "alpha": 74.35, "beta": 80.7, "gamma": 71.37}, "sites": [["Ba", "1a", 0, 0, 0], ["La", "2i", 0.4208, 0.3379, 0.3299], ["Te", "1b", 0, 0, 0.5], ["O", "2i", 0.1004, 0.2048, 0.2611], ["O", "2i", 0.2382, 0.0683, 0.628], ["O", "2i", 0.2646, 0.705, 0.4479], ["O", "2i", 0.4266, 0.6277, 0.0127]]}}, "notes_on_the_results": {"notes": ["Through its 6 O, Ba shares edges with 2 La and 2 Te, and corners with 6 La. Through its 7 O, La shares edges with 1 Ba, 3 La and 2 Te, and corners with 3 Ba and 1 Te. Through its 6 O, Te shares edges with 2 Ba and 4 La, and corners with 2 La.", "No moments survive from a start with parallel spins.", "The band gap is indirect, from the zone-boundary point k = (0, 0.5, 0.5) to Γ. The least direct gap lies at Γ. Here k is in the reciprocal axes of the conventional cell."]}, "run_times": {"relaxation_and_ground_state": ["The learned potential PET-MAD, first guess at the structure, which DFT may not use (12 atoms): 15 s on 4 vCPUs (AMD EPYC).", "r²SCAN single point, 2 runs (12 atoms): 9 s (36 k-points) and 15 s (48 k-points, spin-polarised) on 4 vCPUs (AMD EPYC).", "r²SCAN single point (12 atoms, 196 k-points): 10 s on 16 vCPUs (AMD EPYC).", "r²SCAN relaxation (12 atoms, 48 k-points, 7 steps): 17 s on 16 vCPUs (AMD EPYC).", "r²SCAN single point with band energies (12 atoms, 48 k-points, bands at 176 k-points): 16 s on 16 vCPUs (AMD EPYC).", "r²SCAN single point with band energies, 2 runs (12 atoms, 48 k-points): 10 s (bands at 15 k-points) and 13 s (bands at 29 k-points) on 4 vCPUs (AMD EPYC).", "r²SCAN+SOC single point with band energies (12 atoms, 36 k-points, bands at 13 k-points): 13 s on 16 vCPUs (AMD EPYC).", "Together these used 19 vCPU-minutes."]}}